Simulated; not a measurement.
{"material": "amorphous B₀.₈Ba₀.₂O₁.₄ on monolayer WSe₂", "family": "amorphous insulators on monolayer channels", "design": {"channel": "WSe2", "host": "B", "guest": "Ba", "share": 0.2, "nitrogen": 0}, "what": "one periodic stack of amorphous B₀.₈Ba₀.₂O₁.₄ and monolayer WSe₂, with two interfaces", "formula": "Ba12W12B48H8O88Se24", "method": "A stack is periodic, with one perfect trigonal prismatic sheet of 12 formula units between the two faces of a film of the insulator. The film was melted and quenched alone by the learned potential PET-MAD, with every mass set to 25 u, and four hydrogens on each face, which extra anions balance (two H₂O in an oxide). Restraints kept it within 21 Å, the anions apart, and each hydrogen on an anion near its face. That potential, with D3's dispersion, laid the sheet on the film and set the stack's height. Then r²SCAN+rVV10 relaxed its atoms for up to about eight steps at Γ, and r²SCAN at one other k-point lined up the sheet and the film's middle by the potentials at their atoms. The insulator's edges are medians over 6 cells of the glass alone, which PET-MAD quenched and r²SCAN relaxed. They are from PBE0 with 1/ε∞ of exact exchange, in one snapshot of PET-MAD's zero-point and 300 K vibrations. The sheet is cut from the 2H crystal, as r²SCAN+rVV10 relaxes that. Its edges are the free sheet's in HSE06, each moved as spin–orbit coupling moves r²SCAN's. The code is our DFT code, but for the crystal, the spin–orbit shifts and the glass's ε∞, which are VASP's.", "check_against_measurements": {"summary": "This method failed its check, against 20 barriers for holes by photoemission on MoS₂ and WS₂ of one or more layers. A change of insulator was 1.31 eV off (root mean square), where 0.5 was allowed and predicting no change gives 1.28. The values were 1.0 eV off, and the worst, one each of TiO₂ and ZnO, 2.5 eV. Three changes of channel on silica were 0.95 eV off, against 0.57. Six conduction edges by internal photoemission were from 0.4 eV too low to 1.4 eV too high. These figures are from before hydrogen was tethered to the anions in the melt. The channel's gap, which the barrier for electrons subtracts, is unchecked, as are the density, the permittivity and the bonds.", "properties": {}}, "caveats": ["The barriers rest on the dipoles of the film's faces, which the potential and the assumed amount of hydrogen set, and the standard errors leave that out. The potential feels no long-range field, and nothing keeps a film unpolarised. So a stack's barriers are for the film's middle, between faces whose own can differ by 2 eV. An insulator that is grown on a sheet may meet it quite differently, and its screening of the sheet's gap isn't included.", "A stack has a gap if r²SCAN gives it over 0.3 eV at its one k-point. The others are averaged in, and the mean is unsound if they are the majority.", "By our own rule, a cell is partly crystallised if its cations' strongest Bragg peak is over half a perfect crystal's. Glassy ones have 0.15 to 0.4 of it, and some lie between.", "The hybrid's gaps of these glasses can miss those of real films by about 2 eV either way. Silica's is 9.9 eV against a measured 8.9 (Afanas'ev and Stesmans, 2000).", "The quick quench leaves defects in some films, such as molecules of water, or silicon with under four anions."], "this_stack": {"electron_barrier_ev": 2.684, "hole_barrier_ev": 3.938, "r2scan_gap_at_one_k_point_ev": 2.285}, "mean_of_all_stacks": {"electron_barrier_ev": 2.662, "hole_barrier_ev": 3.962, "percent_with_a_gap": 100.0}, "partly_crystallised": false, "strongest_bragg_peak_of_the_cations": 0.144, "closest_pair_across_without_hydrogen": {"atoms": "Se–O", "angstrom": 3.07}, "hydrogens_on_no_anion": 0, "oxygens_with_two_or_more_hydrogens": 0, "quench_ps": 15.3, "structure_from_learned_potential": {"lattice_angstrom": [[11.424, 0.0, 0.0], [-5.712, 9.894, 0.0], [0.0, 0.0, 26.612]], "sites_fractional": [["W", 0.1791, 0.6675, 0.0608], ["Se", 0.8434, 0.3343, 0.9978], ["Se", 0.8442, 0.334, 0.123], ["W", 0.3452, 0.0014, 0.0613], ["Se", 0.0105, 0.6673, 0.9989], ["Se", 0.0108, 0.6674, 0.1221], ["W", 0.1774, 0.1694, 0.0605], ["Se", 0.8436, 0.8336, 0.9979], ["Se", 0.8436, 0.835, 0.1232], ["W", 0.3438, 0.5011, 0.0606], ["Se", 0.0102, 0.1677, 0.9978], ["Se", 0.0096, 0.1679, 0.1219], ["W", 0.5103, 0.8343, 0.0609], ["Se", 0.1777, 0.5012, 0.9978], ["Se", 0.1769, 0.4999, 0.1232], ["W", 0.5108, 0.3347, 0.0611], ["Se", 0.1779, 0.0023, 0.9995], ["Se", 0.1773, 0.0023, 0.1227], ["W", 0.6773, 0.6674, 0.0608], ["Se", 0.3445, 0.3349, 0.998], ["Se", 0.3432, 0.3345, 0.1232], ["W", 0.8433, 0.0005, 0.0602], ["Se", 0.5108, 0.6679, 0.9982], ["Se", 0.5105, 0.6675, 0.1233], ["W", 0.677, 0.1681, 0.0608], ["Se", 0.3442, 0.8349, 0.9985], ["Se", 0.3443, 0.8344, 0.1237], ["W", 0.842, 0.4992, 0.0608], ["Se", 0.5103, 0.168, 0.9984], ["Se", 0.5109, 0.1681, 0.1237], ["W", 0.0095, 0.8348, 0.0608], ["Se", 0.677, 0.5006, 0.9984], ["Se", 0.6771, 0.5012, 0.1237], ["W", 0.0104, 0.3349, 0.0602], ["Se", 0.6765, 0.0009, 0.9982], ["Se", 0.6777, 0.0014, 0.1231], ["O", 0.2771, 0.519, 0.2904], ["B", 0.9338, 0.5929, 0.7356], ["O", 0.2168, 0.2215, 0.8089], ["O", 0.84, 0.4492, 0.388], ["O", 0.4408, 0.5096, 0.4827], ["B", 0.0613, 0.0469, 0.2358], ["O", 0.5118, 0.8124, 0.6491], ["B", 0.1798, 0.8998, 0.8474], ["B", 0.3746, 0.8679, 0.7311], ["O", 0.6225, 0.1561, 0.6225], ["O", 0.9277, 0.0142, 0.2381], ["O", 0.6061, 0.0213, 0.5502], ["O", 0.9993, 0.0003, 0.4044], ["O", 0.8478, 0.1961, 0.6294], ["O", 0.4617, 0.4072, 0.7443], ["O", 0.8003, 0.5, 0.3078], ["O", 0.271, 0.7281, 0.6459], ["O", 0.9917, 0.8725, 0.477], ["B", 0.5783, 0.0783, 0.509], ["B", 0.0145, 0.2856, 0.7502], ["B", 0.0274, 0.9068, 0.4274], ["O", 0.8384, 0.9886, 0.629], ["B", 0.5626, 0.5219, 0.4729], ["B", 0.953, 0.8051, 0.71], ["O", 0.2052, 0.3833, 0.8668], ["O", 0.5865, 0.4577, 0.2797], ["O", 0.802, 0.3737, 0.6126], ["B", 0.6151, 0.9435, 0.7181], ["B", 0.444, 0.2056, 0.5125], ["O", 0.0008, 0.6536, 0.3493], ["B", 0.7616, 0.5275, 0.5114], ["O", 0.431, 0.2365, 0.4635], ["B", 0.9083, 0.3074, 0.5001], ["O", 0.8176, 0.3129, 0.2474], ["B", 0.6213, 0.5961, 0.2754], ["O", 0.7311, 0.3258, 0.7695], ["B", 0.855, 0.5618, 0.3563], ["O", 0.2807, 0.9056, 0.7364], ["B", 0.8032, 0.0713, 0.6523], ["O", 0.925, 0.2045, 0.5086], ["B", 0.7597, 0.2397, 0.6218], ["O", 0.5709, 0.6639, 0.6894], ["B", 0.1989, 0.3392, 0.8137], ["O", 0.3745, 0.2076, 0.5517], ["O", 0.3251, 0.0903, 0.2698], ["O", 0.5079, 0.9674, 0.729], ["O", 0.58, 0.0352, 0.4608], ["O", 0.5926, 0.8253, 0.4673], ["Ba", 0.1748, 0.6596, 0.5113], ["O", 0.4004, 0.2435, 0.6817], ["Ba", 0.1785, 0.5855, 0.8128], ["Ba", 0.4381, 0.0169, 0.3354], ["B", 0.9501, 0.3414, 0.2424], ["O", 0.8647, 0.5623, 0.7864], ["O", 0.8821, 0.6667, 0.7052], ["O", 0.885, 0.2599, 0.743], ["B", 0.8442, 0.8697, 0.6403], ["B", 0.6725, 0.4108, 0.293], ["O", 0.4319, 0.6383, 0.4123], ["Ba", 0.3229, 0.2992, 0.3048], ["O", 0.1575, 0.1795, 0.2266], ["O", 0.1669, 0.8576, 0.8959], ["B", 0.0817, 0.7301, 0.3902], ["O", 0.5604, 0.8829, 0.3927], ["O", 0.2278, 0.8497, 0.2659], ["O", 0.677, 0.597, 0.8786], ["B", 0.1384, 0.8119, 0.7566], ["O", 0.6254, 0.2746, 0.291], ["B", 0.5719, 0.7124, 0.7381], ["O", 0.2262, 0.0326, 0.8337], ["O", 0.0598, 0.8715, 0.7419], ["O", 0.2096, 0.1691, 0.4351], ["Ba", 0.6591, 0.5172, 0.637], ["O", 0.4712, 0.4537, 0.8339], ["B", 0.2066, 0.4044, 0.6952], ["O", 0.6086, 0.5274, 0.4255], ["O", 0.0795, 0.6732, 0.7408], ["O", 0.6269, 0.8484, 0.7446], ["Ba", 0.4461, 0.1763, 0.7696], ["O", 0.8167, 0.5121, 0.4694], ["O", 0.9029, 0.4648, 0.7121], ["B", 0.3997, 0.8081, 0.618], ["Ba", 0.9739, 0.6822, 0.2492], ["B", 0.3865, 0.3438, 0.7011], ["O", 0.7968, 0.6443, 0.3718], ["O", 0.094, 0.9485, 0.2434], ["O", 0.5175, 0.617, 0.2939], ["B", 0.7541, 0.4422, 0.7955], ["B", 0.3635, 0.5392, 0.4479], ["O", 0.3757, 0.1829, 0.3774], ["B", 0.5796, 0.9235, 0.4422], ["B", 0.5217, 0.6988, 0.6479], ["Ba", 0.1009, 0.4563, 0.3681], ["O", 0.0622, 0.3118, 0.7982], ["O", 0.1521, 0.865, 0.5361], ["B", 0.076, 0.9182, 0.5226], ["O", 0.7371, 0.6943, 0.259], ["B", 0.3697, 0.6115, 0.579], ["O", 0.8223, 0.5352, 0.5574], ["B", 0.2643, 0.6582, 0.6882], ["O", 0.2971, 0.4509, 0.7835], ["O", 0.5524, 0.1788, 0.5192], ["Ba", 0.1949, 0.2822, 0.523], ["B", 0.2264, 0.9663, 0.2593], ["B", 0.3408, 0.1952, 0.4235], ["O", 0.106, 0.221, 0.3658], ["O", 0.1585, 0.8074, 0.8121], ["B", 0.4373, 0.4857, 0.7836], ["O", 0.8746, 0.3381, 0.4532], ["B", 0.8419, 0.3503, 0.7394], ["O", 0.0882, 0.8541, 0.3985], ["O", 0.2301, 0.4727, 0.4517], ["O", 0.0924, 0.2888, 0.7108], ["O", 0.7197, 0.0419, 0.692], ["O", 0.6725, 0.7477, 0.3946], ["O", 0.4709, 0.6072, 0.6095], ["B", 0.5999, 0.4923, 0.847], ["B", 0.4003, 0.6257, 0.2868], ["O", 0.1071, 0.1053, 0.8858], ["O", 0.9877, 0.254, 0.2297], ["O", 0.933, 0.4084, 0.5378], ["O", 0.2002, 0.5214, 0.6918], ["O", 0.7849, 0.7664, 0.6094], ["O", 0.6535, 0.4145, 0.8293], ["B", 0.7121, 0.2228, 0.2775], ["O", 0.3125, 0.3943, 0.6776], ["Ba", 0.237, 0.0263, 0.6202], ["O", 0.2607, 0.5058, 0.5628], ["B", 0.8568, 0.4374, 0.5683], ["O", 0.0434, 0.4782, 0.2534], ["B", 0.5518, 0.0409, 0.5951], ["B", 0.8404, 0.4321, 0.4375], ["O", 0.9258, 0.8885, 0.6812], ["O", 0.5254, 0.631, 0.7776], ["B", 0.5602, 0.7561, 0.4151], ["O", 0.3374, 0.7314, 0.731], ["O", 0.4278, 0.9468, 0.6116], ["O", 0.4293, 0.759, 0.2782], ["O", 0.1503, 0.6857, 0.4163], ["O", 0.3923, 0.7432, 0.5709], ["O", 0.6836, 0.1014, 0.2932], ["B", 0.1041, 0.1343, 0.3988], ["O", 0.6447, 0.533, 0.5138], ["B", 0.6933, 0.6385, 0.3971], ["Ba", 0.8123, 0.9398, 0.5282], ["O", 0.0616, 0.0111, 0.5502], ["Ba", 0.7325, 0.8999, 0.3078], ["B", 0.1795, 0.1221, 0.843], ["H", 0.1072, 0.2319, 0.2247], ["H", 0.137, 0.4955, 0.2571], ["H", 0.351, 0.7686, 0.2702], ["H", 0.9281, 0.1038, 0.2333], ["H", 0.1796, 0.9255, 0.9204], ["H", 0.6331, 0.6481, 0.8861], ["H", 0.096, 0.1835, 0.8905], ["H", 0.2963, 0.4128, 0.8781]]}, "structure_after_r2scan": {"lattice_angstrom": [[11.424, 0.0, 0.0], [-5.712, 9.894, 0.0], [0.0, 0.0, 26.612]], "sites_fractional": [["W", 0.229, 0.6813, 0.0644], ["Se", 0.8933, 0.3479, 0.0012], ["Se", 0.8943, 0.3479, 0.1265], ["W", 0.3942, 0.0146, 0.0649], ["Se", 0.0608, 0.6811, 0.002], ["Se", 0.0617, 0.681, 0.1261], ["W", 0.2274, 0.1822, 0.0644], ["Se", 0.8938, 0.8474, 0.0015], ["Se", 0.8939, 0.848, 0.1276], ["W", 0.3937, 0.5142, 0.0645], ["Se", 0.0601, 0.1811, 0.0016], ["Se", 0.0596, 0.1817, 0.1263], ["W", 0.5605, 0.8484, 0.0646], ["Se", 0.228, 0.5151, 0.0013], ["Se", 0.227, 0.5138, 0.1274], ["W", 0.5604, 0.3482, 0.065], ["Se", 0.228, 0.0159, 0.0024], ["Se", 0.2274, 0.0156, 0.1275], ["W", 0.7279, 0.6812, 0.0648], ["Se", 0.3943, 0.3481, 0.0016], ["Se", 0.3932, 0.3479, 0.1278], ["W", 0.8933, 0.0138, 0.0643], ["Se", 0.5611, 0.6813, 0.002], ["Se", 0.5604, 0.6812, 0.1273], ["W", 0.7273, 0.1812, 0.0644], ["Se", 0.3943, 0.8485, 0.0017], ["Se", 0.3942, 0.8481, 0.1277], ["W", 0.8929, 0.5137, 0.0642], ["Se", 0.5603, 0.1818, 0.002], ["Se", 0.5611, 0.1813, 0.1277], ["W", 0.0605, 0.8488, 0.0645], ["Se", 0.7266, 0.5142, 0.002], ["Se", 0.7276, 0.5147, 0.1279], ["W", 0.0606, 0.3486, 0.0639], ["Se", 0.727, 0.0144, 0.0016], ["Se", 0.7274, 0.0149, 0.1274], ["O", 0.2556, 0.5205, 0.2914], ["B", 0.9472, 0.5839, 0.7329], ["O", 0.2188, 0.2307, 0.8077], ["O", 0.8206, 0.4406, 0.3798], ["O", 0.4078, 0.4923, 0.4806], ["B", 0.0442, 0.0537, 0.2418], ["O", 0.5085, 0.8134, 0.6491], ["B", 0.1516, 0.8995, 0.8441], ["B", 0.3842, 0.8618, 0.7381], ["O", 0.6459, 0.1723, 0.6166], ["O", 0.9098, 0.0188, 0.2408], ["O", 0.5977, 0.0165, 0.5487], ["O", 0.9863, 0.0072, 0.4155], ["O", 0.8567, 0.1765, 0.6236], ["O", 0.454, 0.3973, 0.7462], ["O", 0.7767, 0.5063, 0.3024], ["O", 0.2758, 0.7571, 0.6555], ["O", 0.9844, 0.8575, 0.4792], ["B", 0.5378, 0.0525, 0.511], ["B", 0.0159, 0.2915, 0.7532], ["B", 0.0116, 0.9048, 0.4303], ["O", 0.8149, 0.9549, 0.627], ["B", 0.5262, 0.4985, 0.469], ["B", 0.9654, 0.7895, 0.6995], ["O", 0.2176, 0.3932, 0.8677], ["O", 0.5666, 0.4592, 0.27], ["O", 0.8465, 0.3763, 0.6059], ["B", 0.6204, 0.9387, 0.7156], ["B", 0.4194, 0.2033, 0.5202], ["O", 0.9756, 0.6536, 0.3452], ["B", 0.7207, 0.4895, 0.505], ["O", 0.4205, 0.239, 0.4706], ["B", 0.8874, 0.2937, 0.4882], ["O", 0.7946, 0.3134, 0.246], ["B", 0.6004, 0.5979, 0.27], ["O", 0.7267, 0.3241, 0.7617], ["B", 0.8317, 0.558, 0.3518], ["O", 0.2928, 0.9004, 0.7488], ["B", 0.7976, 0.0523, 0.6483], ["O", 0.9024, 0.1917, 0.5009], ["B", 0.7847, 0.2399, 0.6159], ["O", 0.5591, 0.6521, 0.6842], ["B", 0.2056, 0.3501, 0.8142], ["O", 0.3722, 0.2366, 0.56], ["O", 0.3052, 0.0937, 0.2762], ["O", 0.5167, 0.9615, 0.7329], ["O", 0.5289, 0.0108, 0.462], ["O", 0.5612, 0.8119, 0.4676], ["Ba", 0.1666, 0.6692, 0.5059], ["O", 0.397, 0.236, 0.683], ["Ba", 0.1754, 0.5905, 0.8203], ["Ba", 0.4212, 0.0197, 0.3382], ["B", 0.9281, 0.3443, 0.2424], ["O", 0.8701, 0.5573, 0.7822], ["O", 0.8978, 0.6516, 0.699], ["O", 0.8785, 0.244, 0.7495], ["B", 0.8325, 0.8404, 0.6331], ["B", 0.6507, 0.4136, 0.287], ["O", 0.4026, 0.6281, 0.4119], ["Ba", 0.3156, 0.3068, 0.3102], ["O", 0.1406, 0.1875, 0.2365], ["O", 0.126, 0.8701, 0.8939], ["B", 0.0553, 0.73, 0.386], ["O", 0.5313, 0.8713, 0.3929], ["O", 0.2089, 0.8533, 0.2693], ["O", 0.6814, 0.5779, 0.882], ["B", 0.1425, 0.8074, 0.7564], ["O", 0.6026, 0.2772, 0.289], ["B", 0.5769, 0.7062, 0.7331], ["O", 0.2102, 0.0304, 0.8257], ["O", 0.0764, 0.8668, 0.729], ["O", 0.2014, 0.1731, 0.4413], ["Ba", 0.6036, 0.4821, 0.6218], ["O", 0.4752, 0.4601, 0.8346], ["B", 0.2117, 0.4137, 0.6947], ["O", 0.5694, 0.5093, 0.4208], ["O", 0.0929, 0.6686, 0.7411], ["O", 0.6417, 0.8439, 0.7377], ["Ba", 0.4509, 0.1723, 0.7701], ["O", 0.766, 0.4712, 0.4614], ["O", 0.9266, 0.4547, 0.7144], ["B", 0.3962, 0.8218, 0.6227], ["Ba", 0.955, 0.6899, 0.2449], ["B", 0.3806, 0.335, 0.7032], ["O", 0.7688, 0.6321, 0.3722], ["O", 0.0761, 0.9542, 0.2478], ["O", 0.4949, 0.6121, 0.2914], ["B", 0.7539, 0.4408, 0.7889], ["B", 0.3321, 0.5278, 0.4471], ["O", 0.3699, 0.1897, 0.3838], ["B", 0.5432, 0.9071, 0.4427], ["B", 0.5102, 0.696, 0.6453], ["Ba", 0.0779, 0.4532, 0.3654], ["O", 0.0687, 0.3236, 0.8003], ["O", 0.1536, 0.8754, 0.5388], ["B", 0.0692, 0.9186, 0.5243], ["O", 0.7153, 0.7002, 0.2551], ["B", 0.3494, 0.6208, 0.5785], ["O", 0.7797, 0.4893, 0.5505], ["B", 0.2696, 0.6682, 0.6918], ["O", 0.3031, 0.4624, 0.7837], ["O", 0.4905, 0.1323, 0.5287], ["Ba", 0.1689, 0.2836, 0.5278], ["B", 0.2068, 0.9702, 0.2643], ["B", 0.3321, 0.1995, 0.4296], ["O", 0.0965, 0.2231, 0.3717], ["O", 0.1261, 0.7983, 0.8123], ["B", 0.4408, 0.4878, 0.7832], ["O", 0.8373, 0.3088, 0.4422], ["B", 0.8447, 0.3398, 0.7393], ["O", 0.0568, 0.8523, 0.3945], ["O", 0.1992, 0.467, 0.4517], ["O", 0.091, 0.3086, 0.7116], ["O", 0.7178, 0.0409, 0.6876], ["O", 0.6449, 0.7364, 0.3949], ["O", 0.451, 0.6083, 0.6058], ["B", 0.6027, 0.4895, 0.8458], ["B", 0.3792, 0.6251, 0.2863], ["O", 0.1305, 0.1192, 0.8884], ["O", 0.9691, 0.2582, 0.2315], ["O", 0.9246, 0.4085, 0.521], ["O", 0.2216, 0.5352, 0.6837], ["O", 0.7662, 0.7373, 0.6024], ["O", 0.6517, 0.4142, 0.8218], ["B", 0.6895, 0.2248, 0.2767], ["O", 0.3073, 0.3842, 0.6783], ["Ba", 0.2269, 0.0195, 0.6235], ["O", 0.2422, 0.5184, 0.5593], ["B", 0.8528, 0.4233, 0.5586], ["O", 0.0201, 0.4824, 0.2522], ["B", 0.5574, 0.0515, 0.5945], ["B", 0.8053, 0.4061, 0.4282], ["O", 0.9319, 0.8652, 0.6684], ["O", 0.5388, 0.6289, 0.7738], ["B", 0.5323, 0.7446, 0.4151], ["O", 0.3447, 0.7253, 0.7363], ["O", 0.4386, 0.9654, 0.6171], ["O", 0.412, 0.7601, 0.2782], ["O", 0.1265, 0.6883, 0.4121], ["O", 0.3701, 0.7523, 0.5752], ["O", 0.6622, 0.1046, 0.2938], ["B", 0.094, 0.139, 0.406], ["O", 0.611, 0.508, 0.5092], ["B", 0.6621, 0.6243, 0.3954], ["Ba", 0.7988, 0.9315, 0.5229], ["O", 0.0487, 0.01, 0.5497], ["Ba", 0.6999, 0.8954, 0.3046], ["B", 0.1835, 0.1307, 0.8414], ["H", 0.0898, 0.2396, 0.2333], ["H", 0.1137, 0.5001, 0.2554], ["H", 0.3343, 0.7722, 0.2716], ["H", 0.9103, 0.1083, 0.2355], ["H", 0.138, 0.9479, 0.9126], ["H", 0.6432, 0.6303, 0.8949], ["H", 0.1242, 0.1992, 0.8963], ["H", 0.3111, 0.4241, 0.8763]]}, "definitions": "The barrier for holes is the channel's valence edge less the insulator's, and that for electrons is the insulator's conduction edge less the channel's. By our own rule, the glass's valence edge passes over one filled level for every 20 anions, which in oxides usually puts it 0.2 to 0.7 eV under the highest, and with nitrogen can put it further. Its conduction edge passes over up to as many empty levels that are spread over fewer than ten atoms.", "run_times": ["r²SCAN and HSE06 on the channel in our DFT code, 2 runs (3 to 12 atoms): 24 to 45 s each on 16 vCPUs (AMD EPYC, Intel Xeon).", "melt, quench and vibrations of the glass with PET-MAD, 6 runs (120 atoms): 1,248 to 2,331 s each on 4 vCPUs (AMD EPYC, Intel Xeon).", "r²SCAN relaxation of the glass in our DFT code, 6 runs (120 atoms): 449 to 1,392 s each on 16 vCPUs (AMD EPYC, Intel Xeon).", "levels of the glass in our DFT code, once with HSE06 and twice with dielectric-dependent PBE0, 6 runs (120 atoms): 232 to 1,377 s each on 16 vCPUs (AMD EPYC, Intel Xeon).", "melt and quench of the film with PET-MAD, 16 runs (156 atoms): 1,257 to 3,129 s each on 4 vCPUs (AMD EPYC, Intel Xeon).", "relaxation of the sheet on the film with PET-MAD and D3, 16 runs (192 atoms): 306 to 1,503 s each on 4 vCPUs (AMD EPYC, Intel Xeon).", "r²SCAN+rVV10 relaxation of the stack in our DFT code, 16 runs (192 atoms): 70 to 248 s each on 16 vCPUs (AMD EPYC, Intel Xeon)."]}